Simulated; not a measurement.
{"formula": "Fr2AgInI6", "space_group": "Fm-3m", "property": "band gap", "method": {"name": "HSE06, without phonons or spin–orbit coupling, but for the values that name the coupling", "program": "dft", "known_error": "In our tests on 80 compounds of Cu or Ag, HSE06 missed the measured gap by 0.35 eV on average, and was usually too narrow."}, "notes": ["The change that spin–orbit coupling makes to the gap is from HSE06 made self-consistent with it.", "The remaining notes are on the crystal's structure and ground state.", "Nearly all the compounds of Fr from which the hull is built are copies of like elements' compounds, so a missing competing phase is likelier than usual.", "r²SCAN+rVV10 puts Cu's and Ag's filled d levels too high, so such a compound's gap is typically 1 to 2 eV too narrow, and can close."], "caution": "Some of these results are doubtful; see the notes after them.", "values": {"band_gap_eV": 0.12, "gap_type": "direct", "valence_top_at": "Γ", "conduction_bottom_at": "Γ", "least_direct_gap_eV": 0.12, "band_gap_with_spin_orbit_eV": 0.0}, "structure": {"cell": {"a": 11.812}, "sites": [["Fr", "8c", 0.25, 0.25, 0.25], ["Ag", "4a", 0, 0, 0], ["In", "4b", 0.5, 0.5, 0.5], ["I", "24e", 0.2519, 0, 0]], "relaxed_in": "r²SCAN+rVV10", "starting_structure": "a guess, made by putting other elements into another crystal's structure, with its cell estimated from like compounds, by learned potentials and a fit to DFT's volumes"}, "ground_state": {"method": "r²SCAN+rVV10", "program": "dft", "energy_above_hull_meV_per_atom": 12, "band_gap_eV": 0.0, "band_gap_with_spin_orbit_eV": 0.0, "magnetic_order": "none"}, "notes_on_the_results": {"notes": ["With the coupling, any gap is under 0.05 eV.", "The remaining notes are on the crystal's structure and ground state.", "Spin–orbit coupling takes the ground state's density of states at the Fermi level from 0.06 to 0.01 per eV per atom."]}, "run_times": {"this_property": ["HSE06 single point with band energies, 4 runs (10 atoms, 3×3×3 k-mesh): from 20 s (bands at 4 k-points) to 23 s (bands at 2 k-points) on 32 vCPUs (Intel Xeon), summing to 89 s.", "HSE06 single point (10 atoms, 3×3×3 k-mesh): 19 s on 16 vCPUs (Intel Xeon).", "HSE06+SOC single point with band energies (10 atoms, 3×3×3 k-mesh, bands at 1 k-point): 7.4 min on 32 vCPUs (Intel Xeon).", "Together these used 4.8 vCPU-hours."]}}